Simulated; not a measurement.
{"formula": "Li6V2O7", "space_group": "P-1", "property": "band gap", "method": {"name": "HSE06, without phonons or spin–orbit coupling", "program": "dft", "known_error": "In our tests on seven magnetic oxides of Ti or V, HSE06's gap was 0.9 to 2.2 eV wider than the measured one."}, "notes": ["Whether the gap is direct is judged in the zone of the magnetic cell, which is twice as large as the crystal's primitive cell and folds its bands.", "Excitations within a partly filled d shell can absorb light far below this gap.", "The remaining notes are on the crystal's structure and ground state.", "r²SCAN+U can choose the wrong magnetic order, or give one to a crystal that really has none.", "A U can give moments to a compound with one d electron that really has none, as it does the metal SrVO₃, and VO₂, whose ions really pair."], "values": {"band_gap_eV": 2.99, "gap_type": "indirect", "least_direct_gap_eV": 3.09, "sizes_of_the_largest_moments_within_atomic_spheres_μB": {"V": 0.75}}, "structure": {"cell": {"a": 5.023, "b": 5.015, "c": 5.713, "alpha": 87.48, "beta": 71.16, "gamma": 78.93}, "sites": [["Li", "2i", 0.2503, 0.5761, 0.4334], ["Li", "2i", 0.2691, 0.1268, 0.159], ["Li", "2i", 0.2993, 0.1468, 0.6978], ["V", "2i", 0.2523, 0.6443, 0.9263], ["O", "1a", 0, 0, 0], ["O", "2i", 0.0008, 0.4952, 0.2292], ["O", "2i", 0.4699, 0.7575, 0.6444], ["O", "2i", 0.4775, 0.7241, 0.1254]], "relaxed_in": "r²SCAN+U (U = 1 eV on V)", "starting_structure": "a calculated one from the Open Quantum Materials Database"}, "ground_state": {"method": "r²SCAN+U", "program": "dft", "energy_above_hull_meV_per_atom": 22, "band_gap_eV": 1.42, "magnetic_order": "antiferromagnetic"}, "run_times": {"this_property": ["HSE06 single point with band energies (30 atoms, 24 k-points, bands at 6 k-points, spin-polarised): 38 s on 16 vCPUs (AMD EPYC)."]}}